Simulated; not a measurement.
{"formula": "YCrSbO6", "space_group": "P-31c", "property": "dielectric response", "method": {"name": "PBEsol+U (U = 2.8 eV on Cr) perturbation theory, at 0 K", "program": "dft", "known_error": "In our tests of PBEsol on magnetic insulators, nearly all with a U, the electronic permittivity was typically 17% above the measured one (17 crystals, whose mean errors ran from 5 to 40%), and the static one typically 15% off, mostly too high, and at worst by about 43% (19, many measured at room temperature)."}, "notes": ["The values leave out spin–orbit coupling.", "The remaining notes are on the crystal's structure and ground state.", "r²SCAN+U can choose the wrong magnetic order, or give one to a crystal that really has none."], "caution": "Some of these results are doubtful; see the notes after them.", "values": {"static_permittivity": null, "electronic_permittivity": null, "ionic_permittivity": null, "refractive_index": null, "principal_refractive_indices": null, "birefringence": null, "reflectance_below_the_gap": null, "electronic_polarisability_Å3_per_formula_unit": null, "static_permittivity_tensor": null, "electronic_permittivity_tensor": null, "born_charges_e": null, "infrared_active_frequencies_cm-1": null, "permittivity_that_each_adds": null, "other_optical_frequencies_cm-1": null, "highest_polar_longitudinal_frequency_cm-1": null}, "structure": {"cell": {"a": 5.112, "c": 9.709}, "sites": [["Y", "2b", 0, 0, 0], ["Cr", "2c", "1/3", "2/3", 0.25], ["Sb", "2d", "2/3", "1/3", 0.25], ["O", "12i", 0.0093, 0.3649, 0.1408]], "relaxed_in": "r²SCAN+U (U = 1 eV on Cr)", "starting_structure": "a calculated one from the Alexandria database"}, "ground_state": {"method": "r²SCAN+U", "program": "dft", "energy_above_hull_meV_per_atom": 51, "magnetic_order": "ferromagnetic"}, "notes_on_the_results": {"notes": ["Those differ slightly, which adds to the error of any difference between the runs, and can by itself fail a check.", "No permittivity is given. In r²SCAN+U the gap is under 0.3 eV, so the crystal was relaxed again in PBEsol+U, with a U of 2.8 eV on Cr. These results are for that crystal, and the structure that is given is the one from which it began. The new cell is 0.5% smaller, and its gap on the k-mesh is 0.02 eV. In PBEsol+U the crystal has no gap, so it screens a steady field completely.", "The remaining notes are on the crystal's structure and ground state.", "In our tests on oxides of tetravalent or pentavalent Cr, so narrow a gap in r²SCAN with a U was typically a quarter of HSE06's. So it may be several times too narrow, though the only one that we could set against measurement was too wide."]}, "run_times": {"this_property": ["PBEsol+U single point, 9 runs (18 atoms, spin-polarised): from 10 s to 28 s (both of those: 48 k-points) on 4 vCPUs (Intel Xeon), summing to 2.8 min.", "PBEsol+U single point (18 atoms, 500 k-points, spin-polarised): 10 s on 16 vCPUs (AMD EPYC).", "PBEsol+U search for the lowest filling of the orbitals, 2 runs (18 atoms, 12 k-points, spin-polarised, light settings): 9 to 77 s each on 4 vCPUs (Intel Xeon).", "PBEsol+U relaxation (18 atoms, 256 k-points, spin-polarised, 5 steps): 32 s on 16 vCPUs (Intel Xeon).", "PBEsol+U single point (18 atoms, 32 k-points, spin-polarised, light settings): 38 s on 4 vCPUs (Intel Xeon).", "PBEsol+U single point with band energies, 4 runs (18 atoms, 500 k-points, spin-polarised): from 11 s (bands at 33 k-points) to 53 s (bands at 440 k-points) on 16 vCPUs, summing to 1.7 min.", "Together these used 58 vCPU-minutes."]}}